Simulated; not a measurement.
{"formula": "In2PaBr6", "space_group": "P2_1/c", "property": "orbital make-up of the electronic states", "method": {"name": "r²SCAN+rVV10, with Löwdin's projections of the states", "program": "our DFT code", "known_error": "In our tests on 61 crystals, our DFT code and VASP agreed within 0.05 eV on a centre and 1 point on a share nine times in ten, but another choice of orbitals often changes a share by 10 to 60% of itself, and typically moves a centre by 0.1 eV, or by 0.3 for an early metal's d and 0.7 for a metal's p."}, "notes": ["Our DFT code projects the states on free atoms' orbitals, made orthogonal by Löwdin's method, and our own script averages over energy, so counts and shares are approximate.", "A shell's centre is the mean energy of the middle 80% of its filled states, over all its element's atoms, and its marks are the means around their 10% and 90% points. Its count includes its share of the bonds, so a formally empty shell has one too.", "Energies are from the valence-band top, and states are counted down to −12 eV, or −17 for In 5s, In 5p, Pa 6d and Br 4p. A shell may have gaps between its marks, so its centre is a mean and needn't be a level. Weight in a distant band can pull a mark far out, and the centre too.", "In reality the 5f states of Pa are much changed by spin–orbit coupling and by correlation, which are left out, so their figures are only a rough guide.", "The shares of the highest filled and the lowest empty state are means over any states that are degenerate with them. Those within 0.3 eV can differ, since a flatter band nearby can outweigh that state.", "The rest of the states lies in shells that aren't named, such as most elements' outer s, or in no orbital, as between the atoms. Most metals' empty p shells aren't projected on, so their neighbours' counts and shares take in part of that weight.", "The d shell of Pa is wide enough to take in part of the neighbours' states, so its weight in the filled states can be too high.", "These states are calculated without spin–orbit coupling, which would split Br 4p and In 5p.", "The remaining notes are on the crystal's structure and ground state.", "Few compounds of Pa have been made, so a missing competing phase is likelier than usual.", "A partly filled 5f shell has several states in r²SCAN, and a calculation can end in one that is up to 0.1 eV per atom above the lowest, with another gap and another ranking of the magnetic orders.", "r²SCAN puts the filled 5f levels of protactinium too high and the empty ones too low, so the real gap may be much wider than r²SCAN's, as it was by 1.5 to 2 eV in our tests of three dioxides.", "With spin–orbit coupling a gap in r²SCAN+rVV10 is usually too narrow, so it needn't be nearer the real one than the gap without.", "r²SCAN+rVV10 can choose the wrong magnetic order, or give one to a crystal that really has none."], "caution": "The crystal's structure or ground state is in some doubt; see the notes after the results.", "values": {"filled_shells": {"In 5s": {"electrons_per_atom": 2.0, "centre_eV": -3.37, "lower_mark_eV": -5.6, "upper_mark_eV": -1.5}, "In 5p": {"electrons_per_atom": 0.8, "centre_eV": null, "lower_mark_eV": null, "upper_mark_eV": -3.0}, "Pa 6d": {"electrons_per_atom": 2.3, "centre_eV": null, "lower_mark_eV": null, "upper_mark_eV": -3.2}, "Pa 5f": {"electrons_per_atom": 1.8, "centre_eV": -1.33, "lower_mark_eV": -3.5, "upper_mark_eV": 0.0}, "Br 4p": {"electrons_per_atom": 5.2, "centre_eV": -3.53, "lower_mark_eV": -4.8, "upper_mark_eV": -2.5}}, "shares_within_0.3_eV_of_the_valence_band_top_percent": {"Pa 5f": 98, "In 5s": 1}, "shares_within_0.3_eV_of_the_conduction_band_bottom_percent": {"Pa 5f": 85, "Br 4p": 11, "In 5p": 1, "the rest": 2}, "shares_of_the_highest_filled_state_percent": {"Pa 5f": 98, "In 5s": 2}, "shares_of_the_lowest_empty_state_percent": {"Pa 5f": 84, "Br 4p": 10, "In 5p": 3, "the rest": 3}, "other_spins_edge_below_the_valence_band_top_eV": 1.32, "other_spins_edge_above_the_conduction_band_bottom_eV": 0.43, "top_and_bottom_have_opposite_spins": false}, "structure": {"cell": {"a": 7.424, "b": 7.975, "c": 12.743, "beta": 124.25}, "sites": [["In", "4e", 0.2805, 0.0875, 0.7583], ["Pa", "2a", 0, 0, 0], ["Br", "4e", 0.1604, 0.0154, 0.258], ["Br", "4e", 0.2327, 0.7024, 0.0465], ["Br", "4e", 0.3565, 0.1876, 0.0434]], "relaxed_in": "r²SCAN+rVV10", "starting_structure": "a calculated one from the Alexandria database"}, "ground_state": {"method": "r²SCAN+rVV10", "program": "our DFT code", "energy_above_hull_meV_per_atom": 0, "magnetic_order": "ferromagnetic", "kind_of_order_is_decided_in_this_method": false}, "notes_on_the_results": {"notes": ["Part of In 5p lies far down, among the s bands, which pull its lower mark down to −15.6 eV, and can pull its centre too, which comes out at −5.42 eV, so neither is given as a value.", "Part of Pa 6d lies far down, among the s bands, which pull its lower mark down to −15.8 eV, and can pull its centre too, which comes out at −5.89 eV, so neither is given as a value.", "The remaining notes are on the crystal's structure and ground state.", "The crystal's relaxation moved far from the starting structure.", "The ground state's moments on protactinium are the spins alone, without the orbital moments that spin–orbit coupling brings. The real moments on protactinium, and their order, may be quite different, or they may vanish.", "The magnetic order is undecided, since the lowest states are too close to rank with confidence. The spins lie 7.4 Å or more apart and hardly couple, so they would be paramagnetic at all but the lowest temperatures.", "The gap depends on the order: in r²SCAN+rVV10 and on the same k-points, another state, with opposed spins and no net moment, has a gap that is 0.06 eV wider."]}, "run_times": {"this_property": ["Our DFT code, r²SCAN+rVV10 single point with density of states (18 atoms, 48 k-points, 336-point k-mesh for the density of states, spin-polarised): 4.2 min on 16 vCPUs (Intel Xeon)."]}}